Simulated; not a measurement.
{"formula": "Sb2OSe2", "space_group": "C2/m", "property": "band gap under pressure", "method": {"name": "r²SCAN+rVV10, from cells of slightly less and more volume with the shape and atoms relaxed, at 0 K", "program": "dft", "known_error": "In our tests of r²SCAN on nine mostly stiff crystals without moments, the gap's dE/d ln V was on average 1.0 eV from the measured one and its dE/dP 7 meV per GPa, though a soft crystal's error per GPa can be many times that."}, "notes": ["Its molecules, chains or layers are only weakly bound to one another, so the modulus, and any slope per GPa, is rough.", "The slopes leave out spin–orbit coupling, which can change them.", "The remaining notes are on the crystal's structure and ground state.", "Without spin–orbit coupling, a narrow gap in r²SCAN+rVV10 of a compound of Sb, Te, Hg or Tl can be too wide as well as too narrow."], "structure": {"cell": {"a": 11.375, "b": 4.106, "c": 10.528, "beta": 103.53}, "sites": [["Sb", "4i", 0.1144, 0, 0.3786], ["Sb", "4i", 0.2009, 0, 0.8713], ["O", "4i", 0.2587, 0, 0.0677], ["Se", "4i", 0.3462, 0, 0.413], ["Se", "4i", 0.413, 0, 0.8119]], "relaxed_in": "r²SCAN+rVV10", "starting_structure": "a calculated one, made by putting other elements into a structure from the Materials Project or the Crystallography Open Database and relaxing it with the learned potential PET-OMat"}, "values": {"gap_slope_with_pressure_meV_per_GPa": -73.3, "gap_slope_with_log_volume_eV": 1.96, "least_direct_gap_slope_with_log_volume_eV": 1.71, "hydrostatic_bulk_modulus_GPa": 26.8}, "ground_state": {"method": "r²SCAN+rVV10", "program": "dft", "energy_above_hull_meV_per_atom": 6, "band_gap_eV": 1.08, "band_gap_with_spin_orbit_eV": 1.04, "magnetic_order": "none"}, "notes_on_the_results": {"notes": ["With 2% less and more volume (steps of 0.02 in ln V), and the shape and atoms relaxed, the pressure changes by +0.58 and −0.49 GPa, which is a bulk modulus of 26.8 GPa. Each 1% of volume changes a by 0.44%, b by 0.15% and c by 0.31%, and the angles too.", "The r²SCAN+rVV10 gap changes by −40 meV when squeezed and by +38 meV when stretched, so dE/d ln V is 1.96 eV and dE/dP is −73.3 meV per GPa.", "The least direct gap changes by −33 meV when squeezed and by +35 meV when stretched, so its dE/d ln V is 1.71 eV and its dE/dP is −63.7 meV per GPa."]}, "run_times": {"this_property": ["r²SCAN+rVV10 relaxation in a fixed cell, 9 runs (10 atoms, 180 k-points): from 15 s (4 steps) to 26 s (6 steps) on 16 vCPUs (AMD EPYC), summing to 3.0 min.", "r²SCAN+rVV10 single point with band energies, 3 runs (10 atoms, 48 k-points, bands at 54 k-points): 6 to 9 s each on 16 vCPUs (AMD EPYC), summing to 23 s.", "Together these used 54 vCPU-minutes."]}}